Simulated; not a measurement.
{"formula": "ScCu6Si2", "space_group": "P4/mmm", "property": "Bader charges", "method": {"name": "r²SCAN, with Bader's analysis of the density", "program": "our DFT code", "known_error": "In our tests on over 100 crystals, our DFT code's and VASP's mean charges of an element differed by 0.01 e in the median, and by about 0.3 e at most, in perchlorates, where our DFT code's match a calculation with all the electrons."}, "notes": ["Sites are numbered by element in the order of the structure's list, and are given only where an element's atoms differ by 0.05 e or more.", "A Bader charge is not an oxidation state: in a salt it's usually smaller, and in an alloy it also counts how the atoms share the space.", "Our own script averages the atoms' charges, and gives any maximum of the density on a bond between two like atoms of a non-metal or metalloid to those atoms.", "Electrons between the atoms, as in an electride, count as an atom's unless the density has a maximum there."], "values": {"mean_charges_e": {"Sc": 1.61, "Cu": -0.14, "Si": -0.38}, "charges_of_unlike_sites_e": {"Cu1": -0.05, "Cu2": 0.01, "Cu3": -0.2}, "mean_basin_volumes_Å3": {"Sc": 11.3, "Cu": 12.4, "Si": 16.4}}, "structure": {"cell": {"a": 3.836, "c": 8.066}, "sites": [["Sc", "1a", 0, 0, 0], ["Cu", "1b", 0, 0, 0.5], ["Cu", "1d", 0.5, 0.5, 0.5], ["Cu", "4i", 0, 0.5, 0.301], ["Si", "2h", 0.5, 0.5, 0.1417]], "relaxed_in": "r²SCAN", "starting_structure": "a calculated one from the Alexandria database"}, "ground_state": {"method": "r²SCAN", "program": "our DFT code", "energy_above_hull_meV_per_atom": 39, "magnetic_order": "none"}, "run_times": {"this_property": ["Our DFT code, r²SCAN single point with Bader charges (9 atoms, 726 k-points): 30 s on 4 vCPUs (AMD EPYC)."]}}